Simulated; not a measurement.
{"formula": "CHKN4O", "space_group": "P2_1/c", "property": "relaxed structure and formation energy", "method": {"name": "r²SCAN+rVV10", "program": "dft", "known_error": "On molecular and organic crystals with hydrogen in our tests, none with a Hubbard U, it put 14 formation energies 0.1 eV per atom below their measured enthalpies, and made volumes 5% too small, on average. Its competing phases and elements may have used one too. Put on one zero, their energies agreed within 0.13 meV per atom in nine of ten, but about one magnetic run in fifty ended in another state."}, "notes": ["The hull is built from a list of measured and predicted phases of these elements, in the same method. Most of those were relaxed by a learned potential and then loosely by DFT, which in a few left the potential's cell as it was.", "An organic compound can lie far above the hull and still keep, since its bonds change only over high barriers.", "The groups are judged by their atoms' distances, and leave out bonds to metals.", "A label such as N1 counts that element's sites, in the structure's order.", "The formation energy is relative to bcc K, graphite, O₂ molecules, N₂ molecules and H₂ molecules.", "Our list of phases has no other structure of this formula, so none was compared.", "The gap in r²SCAN+rVV10 is typically 20 to 30% too narrow, by our tests."], "caution": "Some of these results are doubtful; see the notes after them.", "structure": {"cell": {"a": 3.966, "b": 12.834, "c": 7.928, "beta": 103.53}, "sites": [["K", "4e", 0.1295, 0.0074, 0.2686], ["C", "4e", 0.357, 0.7024, 0.0649], ["O", "4e", 0.2885, 0.6067, 0.0612], ["N", "4e", 0.1822, 0.7234, 0.4557], ["N", "4e", 0.327, 0.6297, 0.4988], ["N", "4e", 0.3855, 0.2455, 0.8237], ["N", "4e", 0.4151, 0.1444, 0.8687], ["H", "4e", 0.0358, 0.2323, 0.1475]], "relaxed_in": "r²SCAN+rVV10", "before_relaxation": {"source": "a measured one from the Crystallography Open Database", "space_group": "P2_1/c", "cell": {"a": 4.1, "b": 12.948, "c": 8.361, "beta": 107.31}, "sites": [["K", "4e", 0.0911, 0.0043, 0.2786], ["C", "4e", 0.3498, 0.7033, 0.0757], ["O", "4e", 0.3136, 0.6071, 0.071], ["N", "4e", 0.1531, 0.7275, 0.4689], ["N", "4e", 0.2672, 0.6311, 0.511], ["N", "4e", 0.4111, 0.2403, 0.8132], ["N", "4e", 0.4719, 0.1401, 0.8576], ["H", "4e", 0.021, 0.2429, 0.1145]]}}, "values": {"formation_energy_eV_per_atom": -0.453, "energy_above_hull_meV_per_atom": 212, "cohesive_energy_eV_per_atom": 4.58, "band_gap_eV": 3.97, "gap_is_direct": true, "least_direct_gap_eV": 3.97, "density_g_per_cm3": 2.1, "volume_Å3_per_atom": 12.26, "magnetic_order": "none", "covalent_groups_of_non_metals_per_formula_unit": {"CHN4O": 1}, "dimensions_of_bonding": 3, "is_polar": false, "nearest_neighbours_Å": {"N–H": 1.05, "C–O": 1.26, "N–N": 1.3, "K–O": 2.69}, "neighbours": {"K": "3 O (2 at 2.69 and 1 at 2.70 Å) and 4 N at 2.91 to 3.03 Å [2 more N at 3.33 to 3.37 Å]", "C": "1 O at 1.26 Å and 2 N at 1.36 Å", "O": "1 C at 1.26 Å and 3 K (2 at 2.69 and 1 at 2.70 Å)", "N1": "1 H at 1.05 Å, 1 N at 1.34 Å and 1 C at 1.36 Å (N–N–C 110°)", "N2 and N4": "2 N at 1.30 to 1.34 Å (107 to 111° apart) and 2 K at 2.91 to 3.03 Å", "N3": "1 N at 1.34 Å and 1 C at 1.36 Å (N–N–C 107°)", "H": "1 N at 1.05 Å, facing 1 N at 1.75 Å (N–H···N 176°)"}, "shortest_distances_of_other_pairs_Å": {"K–C": 3.3, "K–K": 3.97}, "lowest_mixture_of_other_formulas": [{"formula": "KCON", "space_group": "R-3c", "share_of_atoms": 0.5, "formation_energy_eV_per_atom": -1.178, "structure_is_from": "our own calculations"}, {"formula": "N2", "space_group": "P4_2/mnm", "share_of_atoms": 0.333, "formation_energy_eV_per_atom": -0.047, "structure_is_from": "the Materials Project"}, {"formula": "NH3", "space_group": "P2_13", "share_of_atoms": 0.167, "formation_energy_eV_per_atom": -0.365, "structure_is_from": "the Materials Project"}], "energy_above_that_mixture_meV_per_atom": 212}, "measured": ["Measured at 298 K: a = 4.100 Å, b = 12.948 Å, c = 8.361 Å and β = 107.31° (He et al., Dalton Trans., 2017; COD 7043376). The relaxed volume is 7.4% smaller. In the measured cell, the relaxed fractional coordinates put every atom within 0.30 Å of its measured place.", "Measured: volume 13.24 Å³/atom (298 K, diffraction)."], "notes_on_the_results": {"notes": ["DFT reaches this structure both by itself and after a learned potential has taken the relaxation's first steps. No distortion of lower symmetry was looked for, except any that an order of spins or orbitals brings, so the crystal may be unstable against one.", "Its volume ends 7% smaller than in the measured structure from which it began.", "No moments survive from a start with parallel spins.", "The band gap is direct, at Γ."]}, "run_times": {"relaxation_and_ground_state": ["The learned potential PET-MAD, first guess at the structure, which DFT may not use (32 atoms): 14 s on 4 vCPUs (Intel Xeon).", "r²SCAN+rVV10 single point, 3 runs (32 atoms): from 11 s to 12 s (both of those: 24 k-points, spin-polarised) on 16 vCPUs (AMD EPYC), summing to 34 s.", "r²SCAN+rVV10 relaxation, 4 runs (32 atoms): from 6 s (16 k-points, 2 steps) to 24 s (24 k-points, 13 steps) on 16 vCPUs (AMD EPYC), summing to 58 s.", "r²SCAN+rVV10 single point with band energies, 2 runs (32 atoms, 24 k-points): 9 s (bands at 5 k-points) and 17 s (bands at 74 k-points) on 16 vCPUs (AMD EPYC).", "Together these used 32 vCPU-minutes."]}}